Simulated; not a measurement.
{"formula": "SrBi2Ta2O9", "space_group": "Cmc2_1", "property": "point defect", "of": {"defect": "V on Ta's site"}, "method": {"name": "r²SCAN supercell at one k-point, searched from several starting structures in PBEsol, relaxed in VASP, given its energies by single points in our DFT code, corrected for its size, and set against HSE06's band edges, with VASP's changes of energy in a larger supercell of 252 atoms", "program": "VASP 6.6.1 for the supercells' structures, with our DFT code for their energies, our DFT code for the band edges and the permittivity, and pydefect 0.10.1 for the correction", "known_error": "Twenty-nine levels of Ti to Cu, nearly all in tetrahedral semiconductors, were 0.2 eV from measured ones on average, but both in gaps of over 3.5 eV were 0.8 too high; formation energies were 0.5 eV off for Schottky and Frenkel pairs, nearly all in halides, and a like calculation of neutral oxygen vacancies was 0.8 eV off; those tests had no larger supercell. All those tests but the oxygen vacancies' had VASP's energies for the supercells, and not our DFT code's. The cells weren't relaxed again in our DFT code, which would usually change the energies only slightly. A capture's relaxation and emission peak are more sensitive to that."}, "notes": ["Charges from +4 to −2 were calculated, in a supercell of 112 atoms whose images lie 11.1 Å apart. There, at one mean-value k-point, away from Γ, VASP relaxed 81 defect structures with PBEsol, and then, with r²SCAN, the best at each charge that the defect held. A relaxation stops, often at its first step in the second functional, once it is predicted to gain under 4 meV more in the first or 8 meV in the second, and that gain is counted. One that runs out of steps may have up to 50 meV left. The size correction (after Kumagai and Oba) uses a static permittivity of 66 to 86 by axis.", "Where V has a partly filled d or f shell, its levels are less sure, since r²SCAN misplaces such a shell."], "caution": "Some of these results are doubtful; see the notes after them.", "values": {"host_band_gap_eV": 3.75, "stable_charges": [2, 0, -1, -2], "further_charges_may_be_stable": true, "transition_levels": [{"charges": "+2/0", "above_valence_band_eV": 0.92, "below_conduction_band_eV": 2.83}, {"charges": "0/-1", "above_valence_band_eV": 2.44, "below_conduction_band_eV": 1.31}, {"charges": "-1/-2", "above_valence_band_eV": 3.23, "below_conduction_band_eV": 0.52}], "formation_energy_with_fermi_level_at_valence_band_top_eV": {"+2": -0.93, "0": 0.91, "-1": 3.36, "-2": 6.58}, "formation_energy_with_fermi_level_in_mid_gap_eV": 0.91, "growth_for_these_energies": {"favours_the_defect": "most", "chemical_potentials_from_elements_at_0_K_eV": {"V": -3.9, "Ta": -5.55}, "in_equilibrium_with": ["solid BiTaO₄ from the Materials Project", "solid SrBiVO₅ from OQMD"]}, "unpaired_electrons": {"+2": 0, "0": 0, "-1": 1, "-2": 2}, "capture_of_a_carrier": {"charge_before": -1, "captures": "hole", "zero_phonon_line_eV": 2.44, "relaxation_energy_eV": 0.87, "mean_phonon_energy_meV": 80, "huang_rhys_factor": 10.9, "classical_barrier_to_nonradiative_capture_eV": 0.71, "emission_peak_if_radiative_eV": 1.57, "emission_width_at_300_K_eV": 0.65}}, "structure": {"cell": {"a": 25.136, "b": 5.553, "c": 5.558}, "sites": [["Sr", "4a", 0, 0.2479, 0], ["Bi", "8b", 0.1999, 0.2819, 0.0865], ["Ta", "8b", 0.0833, 0.2521, 0.4971], ["O", "4a", 0, 0.2068, 0.4828], ["O", "8b", 0.0675, 0.491, 0.7453], ["O", "8b", 0.0836, 0.0132, 0.2252], ["O", "8b", 0.1567, 0.317, 0.4772], ["O", "8b", 0.2502, 0.0203, 0.2954]], "relaxed_in": "r²SCAN", "starting_structure": "a measured one from the Crystallography Open Database"}, "ground_state": {"method": "r²SCAN", "program": "our DFT code", "energy_above_hull_meV_per_atom": 0, "magnetic_order": "none"}, "notes_on_the_results": {"notes": ["Aligned by the mean electrostatic potential, HSE06's valence-band top lies 0.57 eV below r²SCAN's, and its conduction-band bottom 0.24 eV above r²SCAN's, whose gap is 2.93 eV with the supercell's settings. These values leave out spin–orbit coupling, which narrows the ground state's gap by 0.02 eV. Unless it is said below, a deep level stays put while those edges move, so its depth changes by that edge's shift.", "The formation energies and levels are from single points in our DFT code with r²SCAN, at the same k-point, on the structures that VASP relaxed: the perfect cell's and the defect's at charges of +4, +3, +2, +1, 0, −1 and −2, and also as the trapped hole distorts it. The elements' energies are our DFT code's too, as the chemical potentials are. The structures, the spins, the orbitals that decide which states count, the changes in the larger supercell and the relaxation that follows a capture are VASP's. So are r²SCAN's own gap and band edges above, and the energy by which the perfect crystal traps a carrier, which therefore compares only roughly with the energies here.", "With r²SCAN, VASP also relaxed the states that are stable or nearly so in a larger supercell, of 252 atoms whose images lie 15.1 Å apart, and corrected them likewise. That changed their energies by +0.07 eV at +2, +0.02 eV at +1, −0.02 eV at +1 with the hole trapped, −0.01 eV at 0, 0.00 eV at −1 and +0.03 eV at −2. The results include those changes, while the structures, the relaxation that follows a capture and any other state's energy are the first cell's. Counting from the valence-band top, the first cell alone gave (+2/0) at 0.96 eV; (0/−1) at 2.44 eV; (−1/−2) at 3.20 eV.", "The level (+2/0) takes more than one electron at once, but there the charge +1 lies 0.08 eV higher with its hole self-trapped (and its self-interaction taken out), so near that a negative U isn't shown.", "At a charge of 0, it has 6 O at 1.70 to 2.15 Å, where Ta had 6 O at 1.88 to 2.11 Å. At a charge of −1, with one unpaired electron and 84% of the atoms' spin on one V, it has 6 O at 1.71 to 2.17 Å, where Ta had 6 O at 1.88 to 2.11 Å. At a charge of +2, it has 6 O at 1.71 to 2.14 Å, where Ta had 6 O at 1.88 to 2.11 Å, and lies 0.4 Å off the site, and one O atom has moved 1.1 Å off its site. At a charge of −2, with two unpaired electrons and 86% of the atoms' spin on one V, it has 6 O at 1.91 to 2.12 Å, where Ta had 6 O at 1.88 to 2.11 Å.", "At a charge of −1 the defect can capture a hole from the valence-band top, which frees 2.44 eV. The atoms then move, by 2.4 amu^½ Å in mass-weighted distance, and give 0.87 eV to phonons, so the emission peaks at 1.57 eV. Of that relaxation, 0.29 eV is the correction for the cell's size, mostly for the ions' polarisation beyond it. The motion and its forces are only those within the cell. By the forces that set off that motion, the phonons' mean energy is 80 meV, and so the Huang–Rhys factor is 11. That makes the band 0.62 eV wide at half its height in the cold, and 0.65 eV at 300 K. The two states' parabolas cross 0.71 eV up, which is the classical barrier to capture without light. Any error in HSE06's gap passes into these energies. Stiff modes rule the phonons' mean energy, so the Huang–Rhys factor is a lower bound. This isn't the light of a transition within V's own d or f shells, which wasn't calculated. The hole is taken from its band's edge, though by this method it first traps itself in this crystal, by 0.62 eV, which would lower the zero-phonon line by as much. In our tests in GaN, this method's emission peaks were 0.15 to 0.9 eV too low.", "These further numbers aren't settled. A state at a charge of +4 isn't counted, since this method can't put a further, loosely held hole on the same footing as the trapped first one. If it is counted, then by r²SCAN's own states, at +4, +3, +2, +1, 0, −1 and −2, without the trapped one, (+4/+2) lies 0.83 eV above the valence-band top.", "With the Fermi level at the valence-band top, the formation energy is 0.07 eV at a charge of +1. By these runs that charge is never stable.", "O₂ is taken as no richer than at 1000 K and 1 bar, and all else is at 0 K. With the Fermi level less than 0.46 eV above the valence-band top, or less than 0.46 eV below the conduction-band bottom, its energy is below zero, so it would form until it had pushed the Fermi level back.", "By this method, but for the move of the valence-band top to HSE06's, the last hole at a charge of +2 is bound hardly more deeply, if at all, than one that traps itself in the perfect crystal, which gains 0.62 eV with its self-interaction avoided. So it may belong or pass to the host, and that charge may not be stable. An electron that might trap itself beside it wasn't sought. This V has no valence electron left to give once the defect's charge is 0, so at +2 the further holes are on the host's atoms, some of which may have formed a new bond. Only the nearest neighbours are listed, so longer bonds may be left out. In such a compound of Bi and Ta, HSE06's gap may be too wide as well as too narrow, and the levels' depths err with it. The edges' error also passes into the formation energies of charged states, and of those with a shallow or localised carrier.", "The remaining notes are on the crystal's structure and ground state.", "Without spin–orbit coupling, a wide gap in r²SCAN of an oxide of Bi is typically within about 10% of the measured edge of absorption."]}, "run_times": {"this_property": ["Our DFT code, r²SCAN single point, 10 runs: from 13 s (28 atoms, 36 k-points) to 4.9 min (112 atoms, 1 k-point, spin-polarised, charged cell) on 4 vCPUs, summing to 28 min.", "Our DFT code, HSE06 single point with band energies (28 atoms, 36 k-points, bands at 3 k-points): 3.7 min on 16 vCPUs (AMD EPYC).", "Our DFT code, r²SCAN single point with band energies (28 atoms, 72 k-points, bands at 4 k-points): 10 s on 16 vCPUs (AMD EPYC).", "Our DFT code, r²SCAN single point with band energies (28 atoms, 72 k-points, bands at 14 k-points): 71 s on 4 vCPUs (Intel Xeon).", "Our DFT code, r²SCAN DFPT Γ-point phonons, permittivity and Born charges with their ground state (28 atoms, 48 k-points, further k-points of its own for the field's response): 2.9 min on 16 vCPUs (AMD EPYC).", "pydefect, finite-size charge corrections, 98 runs: 1 to 8 s each on 4 vCPUs, summing to 4.4 min.", "Its runs, timed or not, include those on the perfect crystal, and any on an element, but not those behind its hull of competing phases."]}}